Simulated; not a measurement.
{"formula": "YSbSe3", "space_group": "P2_1/m", "property": "Seebeck coefficient against doping and temperature", "of": {"carriers": "electrons"}, "method": {"name": "Boltzmann equation at a constant relaxation time, on r²SCAN's bands with spin–orbit coupling and without rVV10", "program": "The DFT code and BoltzTraP2 26.3.1", "known_error": "In our only tests with gaps over 1 eV in r²SCAN, on three oxides and TiCoSb, whose gaps reach 2.2 eV, it fell short of all 14 measured coefficients, typically by a third. Our checks add no k-points between the lines that a note describes, so a value can occasionally be off by several times what they show, above all where many bands cross near an edge, as in a supercell."}, "notes": ["Each mass is that of one parabolic band with as many electrons and the same conductivity or Seebeck coefficient. Those are of the electrons alone, and count the undoped crystal's own among them.", "While one sign of carrier conducts, the coefficient depends on how the relaxation time changes with energy, and not on its length. The second set of values has scattering in proportion to the density of states, which in doped crystals missed measurements by more, nearly always falling short, and sometimes had the wrong sign.", "The highest power factor is sought among the dopings of 10¹⁷ to 10²¹ per cm³ that give the coefficient the carriers' own sign, and leave the Fermi level within 0.5 eV of the gap.", "Doping only moves the Fermi level in the static crystal's bands, which is crude at 10²¹ per cm³. Phonon drag and polarons are left out, and whether the crystal can be so doped or so heated isn't calculated.", "The remaining notes are on the crystal's structure and ground state.", "Without spin–orbit coupling, a narrow gap in r²SCAN+rVV10 of a compound of Sb, Te, Hg or Tl can be too wide as well as too narrow."], "caution": "Some of these results are doubtful; see the notes after them.", "values": {"net_doping_per_cm3": [1e+18, 1e+19, 1e+20, 1e+21], "seebeck_coefficient_microvolt_per_K": {"300 K": [-494, -297, -112, -20], "600 K": [-563, -365, -171, -41], "900 K": [-565, -406, -210, -63]}, "seebeck_coefficient_with_scattering_by_density_of_states_microvolt_per_K": {"300 K": [-468, -274, -100, 15], "600 K": [-543, -346, -154, 9], "900 K": [-548, -381, -185, -4]}, "seebeck_coefficient_by_axis_microvolt_per_K": {"best conducting": {"300 K": [-498, -301, -115, -22], "600 K": [-568, -370, -176, -46], "900 K": [-590, -412, -216, -69]}, "second": {"300 K": [-489, -292, -105, -7], "600 K": [-553, -355, -160, -16], "900 K": [-528, -390, -194, -33]}, "third": {"300 K": [-442, -244, -61, -107], "600 K": [-510, -313, -126, -136], "900 K": [53, -374, -209, -148]}}, "conductivity_over_relaxation_time_1e18_per_ohm_m_s": {"300 K": [0.047, 0.47, 4.5, 32], "600 K": [0.044, 0.44, 4.3, 31], "900 K": [0.044, 0.41, 4.0, 30]}, "conductivity_over_relaxation_time_by_axis_1e18_per_ohm_m_s": {"best conducting": {"300 K": [0.098, 0.97, 9.6, 77], "600 K": [0.094, 0.94, 9.3, 75], "900 K": [0.095, 0.91, 8.9, 73]}, "second": {"300 K": [0.042, 0.42, 3.9, 19], "600 K": [0.037, 0.37, 3.5, 18], "900 K": [0.036, 0.33, 3.1, 17]}, "third": {"300 K": [0.0019, 0.018, 0.11, 0.85], "600 K": [0.0012, 0.011, 0.086, 1.0], "900 K": [0.0017, 0.009, 0.078, 1.1]}}, "undoped_seebeck_coefficient_microvolt_per_K": {"600 K": -151, "900 K": -142}, "undoped_seebeck_coefficient_with_scattering_by_density_of_states_microvolt_per_K": {"600 K": -168, "900 K": -215}, "undoped_seebeck_coefficient_by_axis_microvolt_per_K": {"best conducting": {"600 K": -588, "900 K": -392}, "second": {"600 K": 122, "900 K": 49}, "third": {"600 K": 928, "900 K": 667}}, "undoped_conductivity_over_relaxation_time_1e18_per_ohm_m_s": {"600 K": 0.00031, "900 K": 0.014}, "undoped_conductivity_over_relaxation_time_by_axis_1e18_per_ohm_m_s": {"best conducting": {"600 K": 0.00049, "900 K": 0.023}, "second": {"600 K": 0.00034, "900 K": 0.014}, "third": {"600 K": 0.00011, "900 K": 0.004}}, "undoped_carriers_of_each_sign_per_cm3": {"600 K": 4100000000000000.0, "900 K": 2e+17}, "fermi_level_above_the_conduction_band_bottom_eV": {"300 K": [-0.09, -0.03, 0.06, 0.42], "600 K": [-0.22, -0.1, 0.04, 0.4], "900 K": [-0.38, -0.2, 0.0, 0.38]}, "conductivity_mass_in_electron_masses": {"300 K": [0.6, 0.6, 0.63, 0.88], "600 K": [0.64, 0.64, 0.66, 0.9], "900 K": [0.68, 0.68, 0.7, 0.94]}, "seebeck_mass_in_electron_masses": {"300 K": [1.0, 1.0, 0.89, 0.66], "600 K": [0.86, 0.85, 0.8, 0.69], "900 K": [0.79, 0.78, 0.76, 0.72]}, "highest_power_factor_over_relaxation_time_1e10_W_per_m_K2_s": {"300 K": 6.2, "600 K": 13, "900 K": 19}, "doping_at_that_power_factor_per_cm3": {"300 K": 5e+19, "600 K": 1e+20, "900 K": 2e+20}, "seebeck_coefficient_at_that_power_factor_microvolt_per_K": {"300 K": -164, "600 K": -168, "900 K": -167}, "gap_of_these_bands_eV": 1.02}, "structure": {"cell": {"a": 7.237, "b": 4.044, "c": 9.69, "beta": 90.37}, "sites": [["Y", "2e", 0.0745, 0.25, 0.1839], ["Sb", "2e", 0.4128, 0.25, 0.7979], ["Se", "2e", 0.1, 0.25, 0.6569], ["Se", "2e", 0.4211, 0.25, 0.3424], ["Se", "2e", 0.7718, 0.25, 0.9921]], "relaxed_in": "r²SCAN+rVV10", "starting_structure": "a calculated one from the Alexandria database"}, "ground_state": {"method": "r²SCAN+rVV10", "program": "dft", "energy_above_hull_meV_per_atom": 30, "magnetic_order": "none"}, "notes_on_the_results": {"notes": ["The undoped crystal's own electrons and holes change the coefficient by 10 μV/K or more up to 10¹⁸ per cm³ at 900 K, and the second set's often at heavier doping and lower temperature too. Those values hang on the gap, and on giving electrons and holes the same relaxation time. r²SCAN usually makes a gap too narrow. HSE06 gives these bands a gap of 1.27 eV.", "The bands have a gap of 1.02 eV, against a gap of 1.07 eV without spin–orbit coupling.", "Within 0.3 eV of their bottom, the conduction bands have minima at the zone-boundary point k = (0, 0, 0.5) (one valley). Here k is in the reciprocal axes of the conventional cell. Valleys with a barrier of under 15 meV between them count as one. Where two bands cross, the interpolation can make the crossing look like a valley.", "The sums count the calculated bands' states within 1.2 eV of the band edges, with BoltzTraP2's limit on the Fermi function's argument (fd._FD_XMAX) set to 60. For the second set, our script finds the mean squared velocity at each energy in bins of 0.005 meV, on up to eight randomly shifted k-meshes.", "BoltzTraP2 interpolated the bands from 1,315 k-points that symmetry leaves distinct, and misses further points near the edges by about 1 meV. The crystal's lattice planes lie up to 9.7 Å apart, so each k-point near a band edge was put on a line of 16 across the zone, at right angles to those planes. As a check, the sums were repeated with lines of half as many, and with a Fourier series that is smoother from one line to the next, each time with other random shifts. That changes the given tables of Seebeck coefficients and conductivities by 1% or less, with a coefficient's size taken as at least 86 μV/K and at most 500.", "The undoped values hang on the gap, and the coefficient above all on the assumption that electrons and holes have the same relaxation time. At 600 K they hold only for a perfect crystal, since a real one's defects can outnumber so few carriers. At 300 K so few carriers cross the gap that they aren't given.", "The values without an axis are for grains of all orientations side by side. In so low a symmetry the axes are the conductivity's principal ones, which are found anew at each doping and temperature. It can conduct under 5% as well along the third as it does at best, so the coefficient there is of little use, and a few carriers of the other sign can set it."]}, "run_times": {"this_property": ["r²SCAN single point, 2 runs (10 atoms): 13 s (36 k-points) and 20 s (140 k-points) on 4 vCPUs (AMD EPYC).", "r²SCAN single point with band energies (10 atoms, 36 k-points, bands at 86 k-points): 12 s on 16 vCPUs (AMD EPYC).", "r²SCAN single point with band energies, 2 runs (10 atoms, 36 k-points): 12 s (bands at 22 k-points) and 22 s (bands at 29 k-points) on 4 vCPUs (AMD EPYC).", "r²SCAN+SOC single point with band energies, 3 runs (10 atoms, 36 k-points): from 23 s (bands at 44 k-points) to 46 s (bands at 214 k-points) on 16 vCPUs (AMD EPYC), summing to 1.9 min.", "r²SCAN+SOC single point with band energies, 4 runs (10 atoms, 36 k-points, bands at 242 k-points): 85 s to 3.5 min each on 16 vCPUs (Intel Xeon), summing to 10 min.", "BoltzTraP2, band interpolation and Boltzmann transport, 3 runs (10 atoms, 8 bands): from 16 s (664 irreducible k-points) to 33 s (1,315 irreducible k-points) on 4 vCPUs (AMD EPYC), summing to 67 s.", "BoltzTraP2, band interpolation and search for valleys (10 atoms, 8 bands, 353 irreducible k-points): 3 s on 4 vCPUs (Intel Xeon).", "Together these used 3.4 vCPU-hours."]}}